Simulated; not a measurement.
{"formula": "InN", "crystal": "InN", "space_group": "P6_3mc", "property": "how much a point defect lowers the lattice thermal conductivity", "of": {"defect": "W on In's site", "site": "2b (0.3333, 0.6667, -0.0022)", "charge": 3, "unpaired_electrons": 0, "guest's_distance_from_that_site_in_r²SCAN_Å": 0.0, "masses_amu": {"W": 183.8, "In": 114.8}, "1e20_per_cm3_as_percent_of_the_atoms": 0.16}, "series": ["Defects on In's site in InN, at a charge of +3, as scatterers of heat", "W on In's site in InN, at each charge, as a scatterer of heat", "W on In's site in different crystals, at a charge of +3, as a scatterer of heat"], "method": {"programs": "VASP 6.6.1 for the forces, phono3py 4.13 for three-phonon scattering and the Boltzmann equation, FourPhonon 1.3 for four-phonon scattering, and our own scripts for the sum over the three lowest branches, isotope scattering (by Tamura's formula), relaxations, force constants and T-matrix", "steps": ["The defect's spin and starting structure were taken from a separate search of ours in VASP, among several structures. By that search's energies in r²SCAN, set against HSE06's band edges, this is its stable charge for Fermi levels from 0 to 0.63 eV above the valence-band top, in a gap of 0.68 eV.", "It was relaxed in r²SCAN in supercells of 72 and 192 sites, and from r²SCAN's structure in HSE06 and in PBEsol in 72, each at that method's own lattice constants, in a uniform background charge. Since one k-point can distort a defect in the small supercell, r²SCAN relaxed it there with 3 symmetric ones, and the force that one alone then leaves was taken out of the other two methods' relaxations. Its distances and stretching constants are given for the large supercell in r²SCAN, and for the small one in the other two.", "In each of those, force constants were calculated for the guest and its first neighbours, and for any far-moved or spin-bearing atoms and their neighbours, by moves of ±0.02 Å, with symmetry used for equivalent atoms. In r²SCAN's small supercell that was done for the nearest 18 atoms, out to about the second neighbours, and every method takes the outer ones' part from there. HSE06 and PBEsol take the change from the small supercell to the large one from r²SCAN. Further out, to about 10 Å, the change in the force constants comes from the defect's strain and the pure crystal's third-order constants.", "Each phonon's rate of scattering is the T-matrix's, which holds to all orders for one defect in an endless crystal (after Mingo and others, 2010). It's averaged over the defect's orientations, multiplied by the concentration, and added to the phonon's other rates. A rate that is given for a frequency is a weighted mean over the phonons within about 12% of it, each scaled to it as the fourth power (or within about 20% and as the square, for the pure crystal's). So near a sharp resonance it can be far from the rate at that very frequency. Mass and bonds interfere, so their separate parts don't add up to the whole. A resonance here is a frequency at which one scattering channel's phase shift rises through an odd multiple of π/2, where that channel scatters as strongly as it can. It may be sharp or very broad, and is counted only if the shift goes on by at least 0.1π before it falls back. The shifts are found with the crystal's spectrum smoothed over about 0.2% of its highest frequency, so a resonance that needs a sharper feature of that spectrum, such as a flat band's edge, isn't counted. In 200 tests on coarser grids of frequencies and wavevectors, 96% gave the same result within 3%. In the others the lowest resonance moved by up to 60%, or was found on only one grid.", "The pure crystal was relaxed in each method, at 0 K and with no thermal expansion. HSE06's was relaxed in r²SCAN with the hybrid's change in the forces and stress added, as found in a supercell of 72 atoms.", "Its harmonic force constants come from moving each atom by ±0.02 Å, in r²SCAN in a supercell of 192 atoms. HSE06's and PBEsol's are those, plus the method's own difference from r²SCAN in 72 atoms. Each supercell has one k-point, away from Γ, and a cutoff of 420 eV. The dipoles' long-range part has VASP's Born charges in PBEsol, and the electronic permittivity in HSE06 from our DFT code. It's multiplied by 1.08 in HSE06 and 0.89 in PBEsol, as fitted to their distant force constants.", "Its third- and fourth-order constants were fitted to the forces in small, randomly shaken supercells, in r²SCAN and in PBEsol. HSE06 has no fit of its own. It takes r²SCAN's, with the third order multiplied by 1.02, the ratio of the two methods' cubic forces in one shaken supercell.", "The conductivity is the lattice's alone, with three-phonon, four-phonon and natural isotope scattering, and is a mean over directions unless one is named. Relaxation times were summed over a mesh of 10,625 wavevectors, except in the three lowest branches, which our own script summed over 6,000 distinct ones that crowd towards Γ. There the three- and four-phonon rates are interpolated, with the three-phonon ones near Γ calculated on meshes two and four times as fine. For longer waves than were calculated, both are taken to fall as the square of the frequency. What the full solution of the Boltzmann equation adds to the relaxation times' result was taken from a mesh of 2,025 wavevectors, and the tunnelling between branches was added."], "known_error": "This method missed our pass mark against measurements at 300 K. For 11 impurities that give few free carriers, r²SCAN's added thermal resistivity is typically off by a factor of 1.6, either way, where the mark was 1.5. The worst three are off by 2.5 to 3, and the conductivity itself typically by 22%. Of 21 pairs of their samples that differ clearly, 15 are in the right order. A twelfth impurity gave no result. It's much worse for dopants that give free carriers. For five in Si, 3C-SiC and GaN, the measured added resistivity is typically four times r²SCAN's, and can be far more, probably because the carriers' own scattering is left out. So these values aren't those of a crystal with that many free carriers. The change in the force constants is cut off beyond the nearest atoms, in every method alike. Against r²SCAN's own forces for a frozen sound wave, on ten dopants, that put the bonds' part of the scattering off by about 10% in the middle of the acoustic band, and by a typical factor of 1.5 (2.7 at worst) at the lowest frequencies tested, either way. Against published calculations of 12 defects, r²SCAN's added resistivity is within 40% for nine. For three shallow dopants it's about two to four times smaller than theirs, which we haven't explained."}, "results": {"r²SCAN": {"mean_conductivity_at_300_K_without_free_carriers_W_per_m_K": {"pure": 114, "1e17 per cm³": 113, "1e18 per cm³": 110, "1e19 per cm³": 90.4, "1e20 per cm³": 47.6, "1e21 per cm³": 16.6}, "defects_per_cm3_that_lower_it_by": {"a tenth": 3.7e+18, "half": 6.2e+19}, "with_1e20_defects_per_cm3": {"fall_at_300_K_percent": 58, "added_thermal_resistivity_at_300_K_m_K_per_kW": 12, "conductivity_at_300_K_with_part_of_the_scattering_W_per_m_K": {"the change of mass alone": 77.5, "the change of the bonds alone": 50.3}, "other_conductivities_W_per_m_K": {"across c, at 300 K": {"pure": 111, "with_defects": 47.1}, "along c, at 300 K": {"pure": 120, "with_defects": 48.5}, "at 200 K": {"pure": 196, "with_defects": 65.6}, "at 400 K": {"pure": 78.2, "with_defects": 37.8}, "at 600 K": {"pure": 46.4, "with_defects": 27.1}, "with boundaries that limit free paths to 20 nm, at 300 K": {"pure": 12.7, "with_defects": 8.62}, "with boundaries that limit free paths to 100 nm, at 300 K": {"pure": 35.3, "with_defects": 17.1}, "with boundaries that limit free paths to 1000 nm, at 300 K": {"pure": 80.0, "with_defects": 31.0}}, "below_which_half_of_the_heat_is_carried_by_relaxation_times_at_300_K": {"frequency_THz": {"pure": 2.7}, "free_path_nm": {"pure": 260}}, "mean_scattering_rates_of_phonons_at_300_K_per_ns": {"0.5 THz": {"by_their_mass_alone": 0.0076, "in_the_pure_crystal": 1.4}, "1 THz": {"by_their_mass_alone": 0.14, "in_the_pure_crystal": 3.0}, "1.5 THz": {"by_their_mass_alone": 0.95, "in_the_pure_crystal": 5.3}, "2 THz": {"by_their_mass_alone": 5.4}, "3 THz": {"by_their_mass_alone": 19, "in_the_pure_crystal": 38}, "4 THz": {"by_their_mass_alone": 14, "in_the_pure_crystal": 25}}}, "lowest_resonance": {"frequency_THz": 4.9}, "the_guest's_neighbours": [{"to": "4 N", "distance_Å": 1.9, "stretching_constant_eV_per_Å2": 19.9}], "In's_neighbours_in_the_pure_crystal": [{"to": "3 N", "distance_Å": 2.16, "stretching_constant_eV_per_Å2": 7.0}, {"to": "1 N", "distance_Å": 2.17, "stretching_constant_eV_per_Å2": 6.5}], "principal_stiffnesses_against_moving_that_atom_alone_eV_per_Å2": {"W": [42.9, 43.8, 43.8], "In in the pure crystal": [13.9, 14.7, 14.7]}}, "HSE06": {"mean_conductivity_at_300_K_without_free_carriers_W_per_m_K": {"pure": 128, "1e17 per cm³": 127, "1e18 per cm³": 123, "1e19 per cm³": 98.0, "1e20 per cm³": 50.5, "1e21 per cm³": 18.0}, "defects_per_cm3_that_lower_it_by": {"a tenth": 2.9e+18, "half": 5.3e+19}, "with_1e20_defects_per_cm3": {"fall_at_300_K_percent": 60, "added_thermal_resistivity_at_300_K_m_K_per_kW": 12, "conductivity_at_300_K_with_part_of_the_scattering_W_per_m_K": {"the change of mass alone": 85.5, "the change of the bonds alone": 53.7}, "other_conductivities_W_per_m_K": {"across c, at 300 K": {"pure": 126, "with_defects": 50.3}, "along c, at 300 K": {"pure": 132, "with_defects": 50.9}, "at 200 K": {"pure": 221, "with_defects": 70.1}, "at 400 K": {"pure": 87.6, "with_defects": 40.2}, "at 600 K": {"pure": 52.0, "with_defects": 29.0}, "with boundaries that limit free paths to 20 nm, at 300 K": {"pure": 13.3, "with_defects": 8.73}, "with boundaries that limit free paths to 100 nm, at 300 K": {"pure": 37.6, "with_defects": 17.1}, "with boundaries that limit free paths to 1000 nm, at 300 K": {"pure": 87.7, "with_defects": 31.3}}, "below_which_half_of_the_heat_is_carried_by_relaxation_times_at_300_K": {"frequency_THz": {"pure": 2.8}, "free_path_nm": {"pure": 280}}, "mean_scattering_rates_of_phonons_at_300_K_per_ns": {"0.5 THz": {"by_their_mass_alone": 0.0067, "in_the_pure_crystal": 1.1}, "1 THz": {"by_their_mass_alone": 0.12, "in_the_pure_crystal": 2.6}, "1.5 THz": {"by_their_mass_alone": 0.82, "in_the_pure_crystal": 4.8}, "2 THz": {"by_their_mass_alone": 4.3, "in_the_pure_crystal": 9.6}, "3 THz": {"by_their_mass_alone": 22, "in_the_pure_crystal": 38}, "4 THz": {"by_their_mass_alone": 15, "in_the_pure_crystal": 25}}}, "lowest_resonance": {"frequency_THz": 4.9}, "the_guest's_neighbours": [{"to": "1 N", "distance_Å": 1.88, "stretching_constant_eV_per_Å2": 21.3}, {"to": "3 N", "distance_Å": 1.9, "stretching_constant_eV_per_Å2": 19.7}], "In's_neighbours_in_the_pure_crystal": [{"to": "4 N", "distance_Å": 2.16, "stretching_constant_eV_per_Å2": 6.9}], "principal_stiffnesses_against_moving_that_atom_alone_eV_per_Å2": {"W": [44.4, 45.5, 45.5], "In in the pure crystal": [14.2, 15.1, 15.1]}}, "PBEsol": {"mean_conductivity_at_300_K_without_free_carriers_W_per_m_K": {"pure": 109, "1e17 per cm³": 108, "1e18 per cm³": 105, "1e19 per cm³": 86.8, "1e20 per cm³": 45.7, "1e21 per cm³": 15.9}, "defects_per_cm3_that_lower_it_by": {"a tenth": 3.8e+18, "half": 6.3e+19}, "with_1e20_defects_per_cm3": {"fall_at_300_K_percent": 58, "added_thermal_resistivity_at_300_K_m_K_per_kW": 13, "conductivity_at_300_K_with_part_of_the_scattering_W_per_m_K": {"the change of mass alone": 74.6, "the change of the bonds alone": 48.2}, "other_conductivities_W_per_m_K": {"across c, at 300 K": {"pure": 106, "with_defects": 45.3}, "along c, at 300 K": {"pure": 115, "with_defects": 46.5}, "at 200 K": {"pure": 188, "with_defects": 63.2}, "at 400 K": {"pure": 74.4, "with_defects": 36.3}, "at 600 K": {"pure": 43.9, "with_defects": 25.9}, "with boundaries that limit free paths to 20 nm, at 300 K": {"pure": 12.3, "with_defects": 8.36}, "with boundaries that limit free paths to 100 nm, at 300 K": {"pure": 33.9, "with_defects": 16.6}, "with boundaries that limit free paths to 1000 nm, at 300 K": {"pure": 76.4, "with_defects": 29.9}}, "below_which_half_of_the_heat_is_carried_by_relaxation_times_at_300_K": {"frequency_THz": {"pure": 2.6}, "free_path_nm": {"pure": 280}}, "mean_scattering_rates_of_phonons_at_300_K_per_ns": {"0.5 THz": {"by_their_mass_alone": 0.0081, "in_the_pure_crystal": 1.4}, "1 THz": {"by_their_mass_alone": 0.15, "in_the_pure_crystal": 3.1}, "1.5 THz": {"by_their_mass_alone": 1.1, "in_the_pure_crystal": 5.5}, "2 THz": {"by_their_mass_alone": 6.4}, "3 THz": {"by_their_mass_alone": 18, "in_the_pure_crystal": 37}, "4 THz": {"in_the_pure_crystal": 23}}}, "lowest_resonance": {"frequency_THz": 4.8}, "the_guest's_neighbours": [{"to": "1 N", "distance_Å": 1.89, "stretching_constant_eV_per_Å2": 20.7}, {"to": "3 N", "distance_Å": 1.9, "stretching_constant_eV_per_Å2": 19.3}], "In's_neighbours_in_the_pure_crystal": [{"to": "4 N", "distance_Å": 2.16, "stretching_constant_eV_per_Å2": 6.8}], "principal_stiffnesses_against_moving_that_atom_alone_eV_per_Å2": {"W": [41.6, 42.7, 42.7], "In in the pure crystal": [13.5, 14.2, 14.2]}}}, "structure": {"host": {"cell_in_Å": {"r²SCAN": {"a": 3.552, "c": 5.729}, "HSE06": {"a": 3.541, "c": 5.712}, "PBEsol": {"a": 3.538, "c": 5.716}}, "sites_in_r²SCAN": [["In", "2b", 0.3333, 0.6667, -0.0022], ["N", "2b", 0.3333, 0.6667, 0.3772]], "starting_structure": "a measured one from the Crystallography Open Database"}, "the_guest's_place_in_r²SCAN_as_fractions_of_the_cell": [0.333, 0.667, 0.999], "nearby_atoms_in_r²SCAN_in_Å_from_the_guest_with_x_along_a_and_y_in_the_plane_of_a_and_b": [["W", 0.0, 0.0, 0.0], ["N", 0.0, 0.0, 1.89], ["N", 1.56, -0.89, -0.61], ["N", 0.0, 1.8, -0.61], ["N", -1.56, -0.9, -0.61], ["N", 0.0, 0.0, -3.56], ["In", 1.83, -1.06, 2.87], ["In", 0.0, 2.11, 2.87], ["In", -1.83, -1.06, 2.88], ["In", 1.77, -1.02, -2.94], ["In", 0.0, 2.04, -2.94], ["In", -1.77, -1.02, -2.94], ["In", -1.83, 3.09, 0.01], ["In", 1.77, -3.13, 0.01], ["In", 3.59, 0.04, 0.01], ["In", 1.83, 3.09, 0.01], ["In", -3.59, 0.04, 0.01], ["In", -1.76, -3.13, 0.01]]}, "notes": {"on all the methods": ["These values are for this defect alone, spread at random, with no clusters or precipitates. The higher concentrations may be far more than the crystal can dissolve.", "A charged defect comes with free carriers or with other defects that balance its charge, and their own scattering is left out, as is any heat that carriers conduct. For a shallow dopant, the free carriers can scatter more than the dopant does.", "The charge's pull on the ions is included only within the supercell. In 16 tests in r²SCAN, carrying it on to 11 Å by Coulomb's law typically raised the added resistivity by about 10% (from −4 to +21%), so it's probably a little low here, unless other charges screen that pull. The rates at the lowest frequencies typically rose by half, and at most nearly threefold, while some others fell. In 56 more tests it moved the lowest resonance by over 10% in about a tenth, and at most by a factor of two.", "Spin–orbit coupling is left out.", "In r²SCAN, the added resistivity at 1e20 per cm³ changes by 2.1% without the finest mesh of wavevectors, by relaxation times, and by 8.1% if the second neighbours' own force constants come from the strain alone.", "In the small supercell, one k-point leaves a force of up to 0.14 eV/Å in r²SCAN on the structure that was relaxed with several. So the defect feels its periodic images strongly there, and the other methods' differences from r²SCAN are less sure.", "The pure crystal's band gap closes, or nearly so, at Γ in PBEsol. The supercells' k-points avoid Γ, and have a gap.", "The pure crystal's own force constants and scattering rates were calculated once beforehand, in 780 core-hours, which the runs below leave out.", "VASP prints its BRMIX warning once in a charged cell's first, rough run, since that starts from neutral atoms' density. That one is harmless."]}, "run_times": ["r²SCAN relaxation in VASP, 3 runs (72 to 192 atoms): 758 to 3,288 s each on 32 vCPUs (AMD EPYC, Intel Xeon).", "r²SCAN relaxation in VASP (72 atoms): 196 s on 16 vCPUs (AMD EPYC).", "r²SCAN force constants in VASP, 3 runs (72 atoms): 810 to 2,068 s each on 16 vCPUs (AMD EPYC, Intel Xeon).", "the change in the force constants, and the supercell's stability, 4 runs: 1 to 2 s each on 4 vCPUs (AMD EPYC, Intel Xeon).", "r²SCAN force constants in VASP, 3 runs (192 atoms): 4,682 to 5,082 s each on 32 vCPUs (AMD EPYC).", "the T-matrix, and the Boltzmann equation in phono3py, 3 runs: 158 to 223 s each on 16 vCPUs (AMD EPYC, Intel Xeon).", "the scattering's phase shifts, for any resonances, 3 runs: 62 to 75 s each on 16 vCPUs (AMD EPYC).", "HSE06 relaxation in VASP (72 atoms): 862 s on 32 vCPUs (AMD EPYC).", "HSE06 force constants in VASP, 3 runs (72 atoms): 1,432 to 1,931 s each on 32 vCPUs (AMD EPYC).", "PBEsol relaxation in VASP (72 atoms): 182 s on 16 vCPUs (Intel Xeon).", "PBEsol force constants in VASP (72 atoms): 789 s on 16 vCPUs (Intel Xeon)."]}